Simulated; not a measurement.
{"formula": "CuAsSe", "space_group": "Pnma", "property": "optical response and colour of a metal", "method": {"name": "r²SCAN", "program": "dft", "known_error": "In our tests on 21 metals, its reflectance near 633 nm missed the measured one by 4 percentage points in the median, but by 19 to 28 in copper, TiN and AuAl₂, and in an earlier test by 38 in VN."}, "notes": ["The spectrum is that of independent particles, without local fields or spin–orbit coupling. The free electrons' damping isn't calculated, but taken as 0.1 eV. The transitions between bands are smeared by 0.1 eV, and their lifetimes, which would smooth peaks and dips, are left out.", "A reflectance is a flat surface's at normal incidence, and the colour is that of its mirror reflection in daylight. They and ε are means over polarisations. The film is free-standing and has that mean ε, and the sunlight is AM1.5G. The sphere is far smaller than the wavelength, and a value for a range is a mean over photon energy.", "r²SCAN puts the filled d bands of Cu too high, so any transitions from them begin too low, in a true metal by some tenths of an eV.", "The remaining notes are on the crystal's structure and ground state.", "r²SCAN puts Cu's and Ag's filled d levels too high, so such a compound's gap is typically 0.6 to 1.1 eV too narrow, and can close."], "caution": "Some of these results are doubtful; see the notes after them.", "structure": {"cell": {"a": 11.752, "b": 3.922, "c": 5.579}, "sites": [["Cu", "4c", 0.1681, 0.25, 0.0874], ["As", "4c", 0.0154, 0.25, 0.3589], ["Se", "4c", 0.3328, 0.25, 0.3414]], "relaxed_in": "r²SCAN", "starting_structure": "a calculated one from the Materials Project"}, "values": {"unscreened_plasma_energy_of_free_electrons_eV": null, "polarisation_of_plasmon_and_onset": "none, as they are those of the mean ε", "lowest_plasmon_eV": null, "interband_onset_eV": null, "reflectance_percent": {"450 nm": 38, "550 nm": 40, "633 nm": 39, "650 nm": 38}, "permittivity_at_633_nm": {"ε1": 12, "ε2": 11}, "interband_ε2": {"0.5 eV": 7.0, "0.75 eV": 9.4, "1 eV": 12, "1.25 eV": 9.8, "1.5 eV": 8.3, "2 eV": 11, "3 eV": 12, "5 eV": 5.4}, "colour_CIELAB": {"L*": 69, "a*": 0, "b*": 2, "C*": 2}, "sunlight_absorbed_by_an_opaque_piece_percent": 62, "daylight_through_a_10_nm_film_percent": 34, "width_of_hyperbolic_range_eV": 0.0, "absorption_of_a_small_sphere_in_water_um2_per_um3": {"400 to 700 nm": 11, "700 to 1350 nm": 4.3}, "mean_interband_ε2_from_800_to_2500_nm": 9.6}, "ground_state": {"method": "r²SCAN", "program": "dft", "energy_above_hull_meV_per_atom": 0, "magnetic_order": "none"}, "notes_on_the_results": {"notes": ["In this method it is a semimetal, whose few free carriers depend on how the Fermi level is smeared. Their plasma energy comes out about 1.0 eV (0.6 along a, 1.4 along b and 0.8 along c), which is too rough to count as a value, and the plasmon gets none either.", "Up to 8 eV, the mean ε₂ of the transitions between bands has local peaks of 12 at 1.0 eV, 12 at 2.2 eV and 10 at 5.8 eV. It is already over 1 at 0.3 eV, the lowest energy that is looked at, so no onset is given.", "At 633 nm, depending on the polarisation, it reflects 42% along a, 35% along b and 40% along c, a contrast of 8 points by the unrounded values.", "Between 0.5 and 5 eV, a small sphere of it in water absorbs with its most prominent peak at 4.32 eV, where its cross-section for each volume is 52 μm² per μm³ and ε is −1.4 + 6.8i for the polarisation that absorbs most. The sphere's plasmon needs ε₁ near −3.5 and a small ε₂.", "From 5.83 eV to 6.72 eV, ε₁ is negative for one polarisation and positive for another, and that is the widest of several such stretches. But to count as hyperbolic it has to be larger in size than ε₂ in both, and no such range is 0.05 eV wide. Within that stretch it comes nearest at 6.32 eV, where ε is −2.3 + 8.7i along a, 0.83 + 6.7i along b and 1.4 + 8.0i along c."]}, "run_times": {"this_property": ["r²SCAN single point with independent-particle optics (12 atoms, 252 k-points, 73 empty bands): 97 min on 4 vCPUs (AMD EPYC)."]}}